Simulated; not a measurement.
{"material": "amorphous Si₃₉Al₂₈Y₂₅B₈ oxynitride with 49% N", "family": "silicate glasses and oxynitrides", "design": {"base": "Si", "second": "Al", "second_percent": 28, "third": "B", "third_percent": 8, "fourth": "Y", "fourth_percent": 25, "nitrogen": 49}, "nominal_atomic_percent": {"Al": 11.86, "B": 3.39, "N": 28.25, "O": 29.4, "Si": 16.52, "Y": 10.59}, "method": "The learned potential PET-MAD-S 1.6 cooled 6 melts of about 99 atoms (starting temperature 3900 to 4500 K) at 110 to 120 K/ps, with its pressure corrected to DFT's, to 45% of their starting temperature, and then to 300 K in a few ps. r²SCAN+rVV10 then relaxed each glass's atoms and volume at 0 K. Springs kept the hot anions from pairing. So fast a quench leaves more disorder than a real glass has, and the composition may really crystallise or unmix. VASP then calculated the cells in r²SCAN+rVV10 at one k-point, without spin. A cell counts as relaxed if no force is over 0.15 eV/Å. A learned potential proposes how the ions follow a strain or a field, and directions in which it slides are pinned. That can leave one cell's modulus a fifth too high. The moduli are Voigt's averages, an upper bound. Neighbours are counted within 1.32 times the cation's usual distance to its three nearest anions, and their means are over the cations. The mean bond length averages each kind of bond's median. The formation energy is from the elements' crystals and molecules, whose runs had their own cutoff and k-meshes, with no correction. The electrons' responses are plain r²SCAN's. The spectrum is of independent electrons on a finer mesh, with the empty bands raised by HSE06's shift. Tauc's line is fitted where α is 30,000 to 200,000 per cm, and no gap is given where it ends well below the cells' lowest transitions. The index is at 633 nm, from ε∞ in a finite field, with that spectrum's dispersion.", "check_against_measurements": {"summary": "Against measurements on dense films and bulk glasses of oxides and oxynitrides, this method's mean error, and its root-mean-square error in a change, were: density 1% low and 5% (45 cases); Young's modulus 18% low and 21% (29 cases); index 1% high and 3% (34 cases); dielectric constant κ 3% low and 37% (76 cases); Tauc gap 13% low and 23% (31 cases, and 1 with no value). Over amorphous materials of all sorts, they were 1% high and 2% for 50 bond lengths, and 1% high and 13% for 53 coordination numbers. No formation energy or thermal conductivity was compared.", "properties": {"density": {"bar": "met", "least_change_taken_as_resolved": "12%"}, "Young's modulus": {"bar": "missed, with an error in a change of 21% (23% among films), against a bar of 11% and 64% for predicting no change", "least_change_taken_as_resolved": "26%"}, "refractive index": {"bar": "missed, with an error in a change of 4.1% among films, against a bar of 3.5% and 19% for predicting no change", "least_change_taken_as_resolved": "7%"}, "dielectric constant κ": {"bar": "missed, with an error in a change of 37% (45% among films), against a bar of 15% and 90% for predicting no change", "least_change_taken_as_resolved": "45%"}, "Tauc gap": {"bar": "missed, with an error in a change of 23%, against a bar of 9% and 39% for predicting no change", "least_change_taken_as_resolved": "26%"}, "mean bond length": {"bar": "missed, with an error in a change of 2.7% among films, against a bar of 2% and 22% for predicting no change", "least_change_taken_as_resolved": "4%"}, "mean coordination number": {"bar": "missed, with an error in a change of 13% (15% among films), against a bar of 10% and 69% for predicting no change", "least_change_taken_as_resolved": "17%"}}}, "caution": "Some of these results are doubtful; see the notes after them.", "density_g_per_cm3": {"mean": 3.588, "standard_error": 0.044, "cells": 6}, "youngs_modulus_gpa": {"mean": 149.681, "standard_error": 7.55, "cells": 6}, "refractive_index": {"mean": 1.924, "standard_error": 0.013, "cells": 4}, "static_dielectric_constant": {"mean": 11.313, "standard_error": 0.508, "cells": 4}, "tauc_gap_ev": {"mean": 4.594, "standard_error": 0.071, "cells": 4}, "mean_coordination": {"mean": 4.623, "standard_error": 0.049, "cells": 6}, "mean_bond_length_angstrom": {"mean": 1.976, "standard_error": 0.005, "cells": 6}, "formation_energy_ev_per_atom": {"mean": -2.27, "standard_error": 0.011, "cells": 6}, "reuss_lower_bound_on_youngs_modulus_gpa": 142.5, "neighbours": {"Al": {"N": {"number": 2.352, "median_distance_angstrom": 1.872}, "O": {"number": 1.915, "median_distance_angstrom": 1.815}}, "B": {"N": {"number": 2.0, "median_distance_angstrom": 1.425}, "O": {"number": 0.8, "median_distance_angstrom": 1.397}}, "N": {"Al": {"number": 0.994, "median_distance_angstrom": 1.872}, "B": {"number": 0.238, "median_distance_angstrom": 1.425}, "Si": {"number": 1.351, "median_distance_angstrom": 1.722}, "Y": {"number": 1.149, "median_distance_angstrom": 2.477}}, "O": {"Al": {"number": 0.777, "median_distance_angstrom": 1.815}, "B": {"number": 0.091, "median_distance_angstrom": 1.397}, "Si": {"number": 0.949, "median_distance_angstrom": 1.66}, "Y": {"number": 1.257, "median_distance_angstrom": 2.358}}, "Si": {"N": {"number": 2.316, "median_distance_angstrom": 1.722}, "O": {"number": 1.694, "median_distance_angstrom": 1.66}}, "Y": {"N": {"number": 3.063, "median_distance_angstrom": 2.477}, "O": {"number": 3.492, "median_distance_angstrom": 2.358}}}, "spectrum": {"note": "Near and below the gap it includes the defect states that so fast a quench leaves.", "photon_energy_ev": [3.6, 4.1, 4.6, 5.1, 5.6, 6.1, 6.6, 7.1, 7.6], "epsilon_2": [0.003, 0.034, 0.05, 0.23, 0.58, 1.247, 1.815, 2.552, 2.979]}, "notes_on_the_results": {"known_limit": "Over the 6 cells of amorphous Si₃₉Al₂₈Y₂₅B₈ oxynitride with 49% N, 5 of the 20 B atoms have only two neighbours. The learned potential's fast quench often leaves such atoms, so boron's coordination here, and the properties that depend on it, needn't be a real glass's.", "remarks": ["HSE06's highest filled and lowest empty levels at Γ, which may be a defect's, lie 3.41, 4.02, 3.86, 4.61 eV apart in the cells. It puts the six levels on each side of the gap 0.93 eV further apart, on average, than r²SCAN does.", "Tauc's line is fitted to the cells' mean r²SCAN spectrum of independent electrons, raised by that much, where α is 30,000 to 200,000 cm⁻¹. α first reaches 10,000 cm⁻¹ at 4.85 eV and 100,000 cm⁻¹ at 5.80 eV.", "The cells' own indices are 1.948, 1.934, 1.886, 1.926, and those cells' mean density is 3.545 g/cm³."]}, "run_times": ["melt and quench on the learned potential PET-MAD-S 1.6 (with VASP's single points, to correct its pressure), 6 runs (97 to 102 atoms): 6,426 to 9,744 s each on 4 vCPUs (AMD EPYC).", "r²SCAN+rVV10 relaxation in VASP, 6 runs (97 to 102 atoms): 287 to 695 s each on 16 vCPUs (AMD EPYC, Intel Xeon).", "r²SCAN response to a field in VASP, 4 runs (99 to 102 atoms): 773 to 1,303 s each on 16 vCPUs (AMD EPYC, Intel Xeon).", "r²SCAN+rVV10 force constants in VASP, 4 runs (99 to 102 atoms): 456 to 829 s each on 16 vCPUs (AMD EPYC).", "r²SCAN+rVV10 elastic constants in VASP, 6 runs (97 to 102 atoms): 536 to 1,116 s each on 16 vCPUs (AMD EPYC, Intel Xeon).", "HSE06 levels in VASP, 4 runs (99 to 102 atoms): 121 to 705 s each on 16 vCPUs (AMD EPYC, Intel Xeon).", "r²SCAN optical spectrum in VASP, 4 runs (99 to 102 atoms): 423 to 1,318 s each on 16 vCPUs (AMD EPYC, Intel Xeon)."]}